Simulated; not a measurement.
{"formula": "Sc3Cu8Ag", "space_group": "P3m1", "property": "electric field gradients and quadrupole couplings", "method": {"name": "r²SCAN", "program": "dft", "known_error": "In our tests on 74 crystals, 83 quadrupole couplings of various elements lay typically 10% from the measured ones, and within 25% four times in five, though small ones can be far off."}, "notes": ["The gradients are for atoms at rest. Vzz is the tensor's principal value of largest size. A coupling is the size of eQVzz/h, for the isotope's tabulated quadrupole moment Q (Stone, IAEA, INDC(NDS)-0833, 2021). A site's number counts its element's sites in the structure's order."], "caution": "Some of these results are doubtful; see the notes after them.", "values": {"sites": {"Sc1": {"Vzz_1e21_V_per_m2": 0.14, "asymmetry": 0.0, "isotope": "45Sc", "quadrupole_coupling_size_MHz": 0.759, "highest_NQR_line_MHz": 0.163}, "Sc2": {"Vzz_1e21_V_per_m2": -0.45, "asymmetry": 0.0, "isotope": "45Sc", "quadrupole_coupling_size_MHz": 2.42, "highest_NQR_line_MHz": 0.518}, "Sc3": {"Vzz_1e21_V_per_m2": -0.48, "asymmetry": 0.0, "isotope": "45Sc", "quadrupole_coupling_size_MHz": 2.53, "highest_NQR_line_MHz": 0.543}, "Cu1": {"Vzz_1e21_V_per_m2": -3.56, "asymmetry": 0.0, "Vzz_axis": "along c", "isotope": "63Cu", "quadrupole_coupling_size_MHz": 18.9, "highest_NQR_line_MHz": 9.47}, "Cu2": {"Vzz_1e21_V_per_m2": -2.89, "asymmetry": 0.0, "Vzz_axis": "along c", "isotope": "63Cu", "quadrupole_coupling_size_MHz": 15.4, "highest_NQR_line_MHz": 7.69}, "Cu3": {"Vzz_1e21_V_per_m2": -2.51, "asymmetry": 0.52, "Vzz_axis": "at right angles to c", "isotope": "63Cu", "quadrupole_coupling_size_MHz": 13.4, "highest_NQR_line_MHz": 6.98}, "Cu4": {"Vzz_1e21_V_per_m2": -3.99, "asymmetry": 0.14, "Vzz_axis": "at right angles to c", "isotope": "63Cu", "quadrupole_coupling_size_MHz": 21.2, "highest_NQR_line_MHz": 10.7}, "Ag": {"Vzz_1e21_V_per_m2": 1.51, "asymmetry": 0.0}}}, "structure": {"cell": {"a": 4.948, "c": 8.105}, "sites": [["Sc", "1a", 0, 0, 0], ["Sc", "1a", 0, 0, 0.3894], ["Sc", "1b", "1/3", "2/3", 0.543], ["Cu", "1c", "2/3", "1/3", 0.4528], ["Cu", "1c", "2/3", "1/3", 0.956], ["Cu", "3d", 0.4975, 0.5025, 0.2074], ["Cu", "3d", 0.8339, 0.1661, 0.7057], ["Ag", "1b", "1/3", "2/3", 0.9021]], "relaxed_in": "r²SCAN", "starting_structure": "a calculated one from the Alexandria database"}, "ground_state": {"method": "r²SCAN", "program": "dft", "energy_above_hull_meV_per_atom": 9, "magnetic_order": "none"}, "notes_on_the_results": {"notes": ["By Löwdin's projections, Cu1's d orbitals hold 9.73 electrons, and dxy + dx²−y² − (dxz + dyz)/2 − dz² is −0.02, with z along the axis of Vzz; Cu2's d orbitals hold 9.77 electrons, and dxy + dx²−y² − (dxz + dyz)/2 − dz² is −0.01, with z along the axis of Vzz; Cu4's d orbitals hold 9.74 electrons, and dxy + dx²−y² − (dxz + dyz)/2 − dz² is −0.01, with z along the axis of Vzz. These counts move charge from anions to cations, so they compare only between sites with like neighbours, and to about 0.03 electron. A positive imbalance makes Vzz more positive, but uneven p orbitals, which aren't counted, often outweigh it.", "At Sc1, Sc2, Sc3 and Ag, a coarser mesh of k-points may change the gradient by up to a quarter, or by 0.04 × 10²¹ V/m² where it is small."]}, "run_times": {"this_property": ["r²SCAN single point with electric field gradients (12 atoms, 1,352 k-points): 51 s on 16 vCPUs (AMD EPYC).", "r²SCAN single point with electric field gradients (12 atoms, 600 k-points): 60 s on 4 vCPUs (AMD EPYC).", "r²SCAN single point (12 atoms, 600 k-points): 1.8 min on 4 vCPUs (AMD EPYC).", "Together these used 25 vCPU-minutes."]}}